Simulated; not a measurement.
{"formula": "BaSrCl2F2", "space_group": "P4mm", "property": "band gap", "method": {"name": "HSE06, without phonons or spin–orbit coupling, but for the values that name the coupling", "program": "dft"}, "values": {"band_gap_eV": 6.88, "gap_type": "direct", "valence_top_at": "Γ", "conduction_bottom_at": "Γ", "least_direct_gap_eV": 6.88, "band_gap_with_spin_orbit_eV": 6.84}, "structure": {"cell": {"a": 4.266, "c": 7.128}, "sites": [["Ba", "1a", 0, 0, 0], ["Sr", "1b", 0.5, 0.5, 0.4043], ["Cl", "1a", 0, 0, 0.5506], ["Cl", "1b", 0.5, 0.5, 0.8419], ["F", "2c", 0.5, 0, 0.2163]], "relaxed_in": "r²SCAN", "starting_structure": "a calculated one from the Open Quantum Materials Database"}, "ground_state": {"method": "r²SCAN", "program": "dft", "energy_above_hull_meV_per_atom": 14, "band_gap_eV": 5.99, "magnetic_order": "none"}, "notes_on_the_results": {"notes": ["The gap with spin–orbit coupling is HSE06's, less the 0.04 eV that the coupling takes from the gap in r²SCAN on this structure."], "on_the_method": {"known_error": "In our tests on 19 halides to which it gave over 6 eV, HSE06 was 2 eV narrower than the measured gap on average."}}, "run_times": {"this_property": ["HSE06 single point with band energies (6 atoms, 75 k-points, bands at 5 k-points): 30 s on 16 vCPUs (Intel Xeon).", "r²SCAN+SOC single point with band energies (6 atoms, 64 k-points, with a search for the band edges over many further k-points): 13 s on 16 vCPUs (Intel Xeon).", "Together these used 11 vCPU-minutes.", "Of these, the runs added for a study of the band edges with spin–orbit coupling (methods run: r²SCAN+SOC) used 3.5 vCPU-minutes.", "A calculation may also rest on runs that weren't added for it."]}}